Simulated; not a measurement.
{"formula": "Ca2CoIn8", "space_group": "P4/mmm", "property": "Bader charges", "method": {"name": "r²SCAN, with Bader's analysis of the density", "program": "our DFT code", "known_error": "In our tests on over 100 crystals, our DFT code's and VASP's mean charges of an element differed by 0.01 e in the median, and by about 0.3 e at most, in perchlorates, where our DFT code's match a calculation with all the electrons."}, "notes": ["Sites are numbered by element in the order of the structure's list, and are given only where an element's atoms differ by 0.05 e or more.", "A Bader charge is not an oxidation state: in a salt it's usually smaller, and in an alloy it also counts how the atoms share the space.", "Our own script averages the atoms' charges, and gives any maximum of the density on a bond between two like atoms of a non-metal or metalloid to those atoms.", "Electrons between the atoms, as in an electride, count as an atom's unless the density has a maximum there.", "The remaining notes are on the crystal's structure and ground state.", "r²SCAN puts the magnetic metals Cr, Fe and Co too low in energy beside many of their compounds, so one that has been made can seem unstable, most of all where that element is among its competing phases.", "r²SCAN can give a metal moments that are too large, or that the real one lacks, and can choose the wrong order."], "values": {"mean_charges_e": {"Ca": 1.28, "Co": -0.46, "In": -0.26}, "charges_of_unlike_sites_e": {"In1": -0.39, "In2": -0.49, "In3": -0.09}, "mean_basin_volumes_Å3": {"Ca": 14.1, "Co": 16.3, "In": 26.8}}, "structure": {"cell": {"a": 4.6, "c": 12.246}, "sites": [["Ca", "2g", 0, 0, 0.3049], ["Co", "1a", 0, 0, 0], ["In", "2e", 0, 0.5, 0.5], ["In", "2h", 0.5, 0.5, 0.3055], ["In", "4i", 0, 0.5, 0.1176]], "relaxed_in": "r²SCAN", "starting_structure": "a calculated one, made by putting other elements into a structure from the Materials Project or the Crystallography Open Database and relaxing it with the learned potential PET-OMat"}, "ground_state": {"method": "r²SCAN", "program": "our DFT code", "energy_above_hull_meV_per_atom": 33, "magnetic_order": "antiferromagnetic"}, "run_times": {"this_property": ["Our DFT code, r²SCAN single point with Bader charges (22 atoms, 192 k-points, spin-polarised): 53 s on 16 vCPUs (AMD EPYC)."]}}